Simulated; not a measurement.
{"formula": "MnAsO4", "space_group": "Pnc2", "property": "effective masses", "method": {"name": "r²SCAN+U without spin–orbit coupling or phonons, as the bare bands' conductivity masses, averaged over each edge's carriers at 300 K", "program": "The DFT code and BoltzTraP2 26.3.1"}, "notes": ["A carrier's mass is the harmonic mean over directions.", "The distance to the next band is the least at one k-point, among the states within 0.1 eV of the edge.", "The moments are held in their order, which a real crystal may have lost at 300 K. Another order, even of nearly the same energy, can halve or double a heavy mass.", "Values are capped at 50 mₑ. A heavier mass is only rough, and the interpolation's noise can make it far too light.", "These masses can depend strongly on the U, and with the same U two codes differed by a quarter in one of our tests. Real carriers in such a crystal may hop as small polarons, which are left out.", "The remaining notes are on the crystal's structure and ground state.", "In our tests on oxides, the gap in r²SCAN with a U missed measured ones by 0.5 eV on average, and was about as often too wide as too narrow.", "r²SCAN+U can choose the wrong magnetic order, or give one to a crystal that really has none."], "caution": "Some of these results are doubtful; see the notes after them.", "values": {"electron_mass_mₑ": 3.8, "electron_masses_by_direction_mₑ": {"along c": 2.0, "along b": 3.6, "along a": "over 50"}, "electron_density_of_states_mass_mₑ": 6.8, "effective_density_of_conduction_states_at_300_K_per_cm3": 4.5e+20, "distance_to_the_next_conduction_band_of_its_spin_eV": 0.94, "hole_mass_mₑ": 6.2, "hole_masses_by_direction_mₑ": {"along b": 5.2, "along c": 6.5, "along a": 7.2}, "hole_density_of_states_mass_mₑ": 4.4, "effective_density_of_valence_states_at_300_K_per_cm3": 2.3e+20, "distance_to_the_next_valence_band_of_its_spin_eV": 0.12}, "structure": {"cell": {"a": 5.074, "b": 4.348, "c": 5.212}, "sites": [["Mn", "2a", 0, 0, 0], ["As", "2b", 0.5, 0, 0.3035], ["O", "4c", 0.1868, 0.2069, 0.2703], ["O", "4c", 0.3553, 0.7474, 0.5428]], "relaxed_in": "r²SCAN+U (U = 1.7 eV on Mn)", "starting_structure": "a calculated one from the Alexandria database"}, "ground_state": {"method": "r²SCAN+U", "program": "dft", "energy_above_hull_meV_per_atom": 93, "magnetic_order": "antiferromagnetic"}, "notes_on_the_results": {"notes": ["Electrons: 1.97 mₑ along c, 3.62 along b and 540 along a, with a harmonic mean of 3.82. Their density-of-states mass, with all bands and valleys, is 6.82 mₑ. At the edge's own wavevector, the next band of its spin lies 1.15 eV higher. Among the states within 0.1 eV of the edge, that vertical distance falls to about 0.94 eV.", "HSE06 puts a band edge in another valley, so the masses may differ from these.", "The gap of these bands, 0.52 eV, is well under HSE06's, 2.01, but HSE06 can overstate the gaps of such compounds, so either may be the nearer.", "The real crystal may be a metal, without these band edges.", "The magnetic cell is twice as large as the crystal's primitive cell. That folds the bands, so the next band can be the same one, brought from another wavevector.", "The remaining notes are on the crystal's structure and ground state.", "The crystal lies 93 meV per atom above another structure of this formula, a measured one (COD 4344916) in space group P2_1/c."], "on_the_method": {"known_error": "We have no test on magnets or on bands as narrow as its electrons' and holes', whose masses depend strongly on the functional and the U, and whose real carriers often hop as small polarons."}}, "run_times": {"this_property": ["r²SCAN+U single point with band energies, 6 runs (24 atoms, 384 k-points, spin-polarised): from 21 s (bands at 48 k-points) to 93 s (bands at 181 k-points) on 16 vCPUs, summing to 5.3 min.", "BoltzTraP2, band interpolation and Boltzmann transport (24 atoms, 6 bands, 422 irreducible k-points): 6 s on 4 vCPUs (Intel Xeon).", "Together these used 85 vCPU-minutes."]}}